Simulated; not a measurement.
{"formula": "Y2Fe3", "space_group": "Cmce", "property": "relaxed structure and formation energy", "method": {"name": "r²SCAN", "program": "dft", "known_error": "On magnetic metals in our tests, it missed measured formation enthalpies by 0.08 eV per atom and volumes by 2% on average. Its competing phases and elements may have used any of our builds. Put on one zero, their energies agreed within 0.13 meV per atom in nine of ten, but about one magnetic run in fifty ended in another state."}, "notes": ["A learned potential took the relaxation's first steps, and DFT finished it. No distortion of lower symmetry was looked for, except any that an order of spins or orbitals brings, so the crystal may be unstable against one.", "The hull is built from a list of measured and predicted phases of these elements, in the same method. Most of those were relaxed by a learned potential and then loosely by DFT, which in a few left the potential's cell as it was.", "In our tests the cohesive energies of 22 transition metals missed by 0.4 eV per atom on average, and a compound carries its elements' errors in proportion.", "The states at the Fermi level are averaged over about 0.1 eV.", "A label such as Fe1 counts that element's sites, in the structure's order.", "The formation energy is relative to hcp Y (ferromagnetic in r²SCAN, unlike the real metal; the moments lower that metal by about 40 meV per Y atom) and ferromagnetic bcc Fe.", "Our list of phases has no other structure of this formula, so none was compared.", "r²SCAN puts the magnetic metals Cr, Fe and Co too low in energy beside many of their compounds, so one that has been made can seem unstable, most of all where that element is among its competing phases. In our tests, the formation energies of CoSb, Co₂P, Zr₂Co, HfCo₂, FeGe, FeSi and Cr₃Si lay about 0.1 to 0.2 eV per atom above measured ones, but those of Pt's alloys with Cr or Fe (CrPt₃, FePt, FePt₃ and Fe₃Pt) lay about as far below.", "r²SCAN can give a metal moments that are too large, or that the real one lacks, and can choose the wrong order."], "structure": {"cell": {"a": 4.958, "b": 9.961, "c": 7.711}, "sites": [["Y", "8f", 0, 0.1549, 0.4044], ["Fe", "4a", 0, 0, 0], ["Fe", "8e", 0.25, 0.4137, 0.25]], "relaxed_in": "r²SCAN", "before_relaxation": {"source": "a calculated one from the Open Quantum Materials Database", "space_group": "Cmce", "cell": {"a": 5.118, "b": 9.649, "c": 7.227}, "sites": [["Y", "8f", 0, 0.1631, 0.4016], ["Fe", "4a", 0, 0, 0], ["Fe", "8e", 0.25, 0.4179, 0.25]]}}, "values": {"formation_energy_eV_per_atom": 0.097, "energy_above_hull_meV_per_atom": 110, "cohesive_energy_eV_per_atom": 4.35, "band_gap_eV": 0.0, "states_at_fermi_level_per_eV_per_atom": 0.72, "unenhanced_sommerfeld_coefficient_mJ_per_K2_per_mol_of_atoms": 1.7, "density_g_per_cm3": 6.02, "volume_Å3_per_atom": 19.04, "magnetic_order": "antiferromagnetic", "kind_of_order_is_decided_in_this_method": true, "net_moment_μB_per_formula_unit": 0.0, "dimensions_of_bonding": 3, "is_polar": false, "nearest_neighbours_Å": {"Fe–Fe": 2.45, "Y–Fe": 2.95}, "neighbours": {"Y": "10 Fe (8 at 2.95 to 3.10 and 2 at 3.48 to 3.52 Å) and 5 Y (1 at 3.42, 2 at 3.44 and 2 at 3.45 Å)", "Fe1": "4 Fe at 2.45 Å and 8 Y (4 at 3.01, 2 at 3.48 and 2 at 3.52 Å) [distorted icosahedron]", "Fe2": "4 Fe (2 at 2.45 and 2 at 2.48 Å) and 6 Y (2 at 2.95, 2 at 3.02 and 2 at 3.10 Å)"}, "lowest_mixture_of_other_formulas": [{"formula": "Y6Fe23", "space_group": "Fm-3m", "share_of_atoms": 0.756, "formation_energy_eV_per_atom": -0.017, "structure_is_from": "the Materials Project"}, {"formula": "Y", "share_of_atoms": 0.243}], "energy_above_that_mixture_meV_per_atom": 110}, "run_times": {"relaxation_and_ground_state": ["The learned potential PET-OMat, first guess at the structure, which DFT may not use (10 atoms): 9 s on 4 vCPUs (AMD EPYC).", "r²SCAN single point, 3 runs (10 atoms, spin-polarised): from 32 s (75 k-points) to 66 s (240 k-points, light settings) on 4 vCPUs (AMD EPYC), summing to 2.5 min.", "r²SCAN single point (20 atoms, 120 k-points, spin-polarised, light settings): 23 s on 16 vCPUs (AMD EPYC).", "r²SCAN relaxation, 4 runs (spin-polarised): from 22 s (10 atoms, 240 k-points, 7 steps) to 36 s (10 atoms, 192 k-points, 6 steps) on 16 vCPUs (AMD EPYC), summing to 1.9 min.", "r²SCAN single point, 4 runs (10 atoms, 240 k-points, light settings): from 11 s to 40 s (spin-polarised) on 4 vCPUs (AMD EPYC), summing to 1.8 min.", "r²SCAN single point, 15 runs (spin-polarised): from 13 s (20 atoms, 120 k-points, light settings) to 57 s (20 atoms, 240 k-points) on 16 vCPUs (AMD EPYC), summing to 6.2 min.", "r²SCAN single point with band energies (20 atoms, 240 k-points, bands at 135 k-points, spin-polarised): 53 s on 16 vCPUs (AMD EPYC).", "Together these used 2.8 vCPU-hours."]}}